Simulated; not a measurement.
{"property": "binding of a point defect to a dislocation", "host": "AlAs", "host_structure": "zinc-blende", "dislocation": "perfect 60° dislocation", "burgers_vector": "1/2⟨110⟩, 4.02 Å long", "line": "⟨110⟩", "glide_plane": "{111}", "core": "As core", "form": "glide set, with a 5/7 ring and a single period (rings as seen along the line)", "defect": "interstitial Ni", "series": ["Interstitials at the perfect 60° dislocation (As core) in AlAs, by defect", "Interstitial Ni at the dislocations of AlAs, by dislocation"], "definition": "The defect's energy in the perfect crystal less that at its best place found at the core, each over the same cell without it, so that a positive value means attraction. The defect is defined by the atoms added and removed, and may take any shape. The main value has the Fermi level at the middle of each method's own gap, and on each side the charge that HSE06 makes stable there, among those found. The cores' own bands keep their filling.", "cell": "A periodic cell of 576 atoms, 16.1 Å long along the line, has two straight dislocations of opposite sign. Each lies 20 Å from the nearest other, and the cell was strained to cancel its mean stress, except along the line. They were begun undissociated, and the cell is too small for widely split partials. The two cores are chemically unlike, and can carry opposite charges, which shifts each one's electrostatic potential. One dislocation takes the defect.", "method": "Plane-wave PAW DFT in our DFT code, at 0 K, with no vibrations or spin–orbit coupling. Every run has a cutoff of 330 eV (the middle of its fade, and below the program's default for many elements), with our DFT code's larger frozen core for As, and Gaussian smearing of 0.01 eV. r²SCAN relaxed the structures, at its own lattice. The values in HSE06 and a dielectric-dependent r²SCAN hybrid (12.1% exact exchange, which is 1/ε∞ in r²SCAN) are single points on those. Each supercell's energy follows our DFT code's search for lower electronic states, magnetic ones included. The reference is a perfect supercell of 576 atoms with the same length along the line. Forces are under 0.02 eV/Å, at the k-point (¼, ¼, ¼). Charged cells have Kumagai and Oba's correction, with r²SCAN's static permittivity (a mean of 10.3), and the two cells are aligned by the potential at the atoms farthest from the cores. A charge counts only where our own test finds its carriers bound to the defect, and not spread through the cell or along a core. A carrier that only a hybrid's own relaxation would trap is missed.", "search": "At the core the learned potential PET-OMat made 96 relaxations, from unlike hollows and other places and from random leaps. At each charge of the main search another learned potential relaxed 76 starts. In 208 more in all, the interstitial had changed places with a near atom. DFT relaxed 27 structures: the lowest of those, and at other charges its own lowest and some with a bond opened, and some in or beside the form in which the clean core traps a pair of carriers. The perfect crystal was searched likewise, with 11 in DFT. At the charge +2 at the core, HSE06 was also run on a structure of higher spin (3 As + 2 Al at 2.29–2.78 Å, 1.3 Å from the core's middle), which in r²SCAN has 2 μB and lies 0.28 eV above the best. It isn't used.", "known_errors": "This kind of calculation missed its small check against measurements. In Si, r²SCAN binds neutral O 44% and neutral B 90% more strongly than measured, and neutral Au 53% more weakly, though measurements average over sites. A weaker check of sites, mostly against images of nitride alloys, passed with 9 of 10: in eight cases in GaN, AlN and diamond (four from one experiment) r²SCAN puts the solute on the observed side of the core, as its size alone would, and in GaN it picks the dislocation that gathers more Al, but not the one that gathers more Mg. Binding energies in other hosts, and the charge levels, are unchecked. In 15 repeats, a cell with 1.8 times the atoms changed r²SCAN's binding by 0.025 eV (3%) on average, and by up to 0.08 eV (20%) for a charged dopant in GaAs. In 5, a longer line changed it by 0.016 eV (1%) on average. In 29 random cases, two searches from different seeds, one twice as wide and neither with exchanges of atoms, gave main values within 0.05 eV in 25. For a vacancy and an interstitial in SiC they differed by 0.6 and 0.7 eV (19 and 66%). In 6 cases the energy at some charge differed by over 0.1 eV, so the other charges and the levels are less sure. On 67 bindings in 14 semiconductors, r²SCAN in VASP differed by 0.024 eV (2%) on average, and at most by 0.18 eV (43%), for Cu in InP. That leaves out five in which VASP ended in another spin state, and those in which it gave no value. In 58 tests of r²SCAN, PBEsol and RPBE on small cells, these settings gave forces within 0.5% of those at 600 eV with the default cores.", "doubts": ["A charged defect's binding here includes the electrostatic potential of a charged line, which depends on the distance to the other core, and in a real crystal on its screening."], "charge": {"at_the_core": 1, "in_the_perfect_crystal": 0}, "binding_energy_eV": {"r²SCAN": 0.85, "HSE06": 1.07, "dielectric-dependent r²SCAN hybrid": 1.02}, "agreement": "All find attraction. They span 0.22 eV, or 22% of their mean size.", "by_charge": {"+3": {"r²SCAN at the core": "3 As + 2 Al at 2.25–2.79 Å, 1.0 μB, but not stable while the clean core is neutral, so the core itself may hold these carriers", "r²SCAN in the perfect crystal": "not calculated"}, "+2": {"r²SCAN at the core": "3 As + 1 Al at 2.23–2.62 Å, 0.0 μB, but not stable while the clean core is neutral, so the core itself may hold these carriers", "r²SCAN in the perfect crystal": "4 As + 6 Al at 2.41–2.97 Å, 2.0 μB, and metastable, as freeing carriers to a band gains 0.21 eV"}, "+1": {"r²SCAN at the core": "3 As + 1 Al at 2.25–2.70 Å, 1.0 μB", "r²SCAN in the perfect crystal": "3 As + 3 Al at 2.32–2.57 Å, 1.0 μB", "binding_eV": {"r²SCAN": 1.36, "HSE06": 1.22}}, "0": {"r²SCAN at the core": "3 As + 1 Al at 2.22–2.59 Å, 0.0 μB", "r²SCAN in the perfect crystal": "3 As + 3 Al at 2.38–2.46 Å, 0.0 μB", "binding_eV": {"r²SCAN": 0.98, "HSE06": 0.91}}, "−1": {"r²SCAN at the core": "not calculated", "r²SCAN in the perfect crystal": "leaves electrons in a band"}, "−2": {"r²SCAN at the core": "changes the other dislocation's bonds, probably by passing carriers to it", "r²SCAN in the perfect crystal": "4 Al + 3 As at 2.34–2.46 Å, 0.0 μB, and metastable, as freeing carriers to a band gains 0.47 eV"}}, "charge_levels": {"about": "Transitions between the charges that count, in eV above the perfect crystal's valence edge, so with no shallow, hydrogen-like ones. HSE06 has only the charges that r²SCAN makes stable, or nearly so, in or near its gap, at the core or in the crystal. The core's are given only within the window in which the clean core stays neutral, as judged by the clean array's bands and by opening or forming a bond to trap two carriers, with like trials of one. Here it's narrowed by a deeper trap, which separate runs found by relaxing a guest's charged form without the guest.", "r²SCAN": {"crystal's_gap": 1.81, "in_the_perfect_crystal": {"+1/0": 0.39}, "window": [0.59, 1.35], "at_the_core": {"+1/0": 0.77}, "binding_eV_with_the_Fermi_level_at_the_window's_ends": [1.16, 0.98]}, "HSE06": {"crystal's_gap": 2.09, "in_the_perfect_crystal": {"+1/0": 0.89}, "window": [0.83, 1.65], "at_the_core": {"+1/0": 1.2}, "binding_eV_with_the_Fermi_level_at_the_window's_ends": [1.22, 0.91]}}, "by_place": {"about": "r²SCAN's binding at each unlike place that it relaxed, with the charge 0 there and in the perfect crystal.", "columns": ["x from the core's middle (Å)", "y", "the clean site's volume (% over the crystal's)", "nearest atoms", "binding (eV)"], "rows": [[0.7, -0.4, 0.1, "3 As + 1 Al at 2.22–2.59 Å", 0.98], [2.9, -1.0, -0.6, "3 Al + 4 As at 2.34–2.59 Å", 0.66], [4.9, -0.1, -0.8, "3 As + 4 Al at 2.36–2.84 Å", 0.43]]}, "structures_in_r²SCAN": {"about": "Of the main states. Atoms are given in Å from the guest, with z along the line, and at the core y normal to {111}. The crystal's nearest neighbours are 2.46 Å apart. An interstitial's clean site is the six nearest atoms of the clean cell. A Löwdin charge depends on its basis, and suits only a comparison of the two places.", "clean_core": {"period_ang": 4.02, "in_8.03_ang_of_line": {"rings_of_3_4_5_or_7_atoms": {"5": 2, "7": 6}, "atoms_without_their_four_usual_neighbours": {"As bonded to 2 Al and 1 As": 2, "As bonded to 3 Al and 1 As": 2}}, "shortest_and_longest_bonds_ang": {"Al–As": [2.38, 2.6], "As–As": [2.46, 2.46]}, "least_and_greatest_bond_angle_deg": [81, 135]}, "at_the_core": {"ang_from_the_core's_middle": 1.0, "side": "the extra half-plane's (compressed)", "clean_site's_Voronoi_volume_percent_over_the_crystal's": 0.1, "electron's_potential_energy_at_the_clean_site_over_the_far_atoms'_eV": 0.28, "nearest_atoms": "3 As + 1 Al at 2.25–2.70 Å", "host_atoms_that_moved_over_0.3_bonds": 0, "Lowdin_charge_e": 0.63, "moment_added_to_the_cell_muB": 1.0, "guest's_Hirshfeld_moment_muB": 0.61, "charge_correction_eV": 0.07, "atoms": ["Ni 0.00 0.00 0.00", "As 0.00 0.53 2.18", "As -0.02 0.37 -2.26", "As -2.24 0.33 0.61", "Al 2.02 1.41 1.11", "Al 0.43 -1.93 2.06", "Al 0.44 -2.04 -2.00", "As 1.57 -2.75 0.03", "As 3.24 0.57 -0.84", "Al -2.76 -2.06 0.38", "Al -3.14 1.48 -1.33", "As -1.75 -2.95 -1.66", "Al 2.05 1.43 -2.94", "As -2.25 0.36 -3.28", "As -1.75 -2.89 2.37", "Al 3.76 -1.82 -0.33", "Al -2.91 1.42 2.68", "As 1.50 3.85 0.91"]}, "in_the_perfect_crystal": {"nearest_atoms": "3 As + 3 Al at 2.38–2.46 Å", "host_atoms_that_moved_over_0.3_bonds": 0, "Lowdin_charge_e": 0.46, "moment_added_to_the_cell_muB": 0.0, "relaxation_volume_from_the_cell's_pressure_ang3": 4.2, "atoms": ["Ni 0.00 0.00 0.00", "As -0.34 1.14 -2.06", "As 0.85 -2.22 0.00", "As -0.34 1.14 2.06", "Al -1.54 1.91 0.00", "Al -0.38 -1.36 -2.01", "Al -0.38 -1.36 2.01", "As 3.13 1.10 0.00", "Al 1.99 1.94 -2.02", "Al 1.99 1.94 2.02", "Al 3.15 -1.36 0.00", "As -2.69 -2.19 -2.01", "As -3.86 1.10 0.00", "As -2.69 -2.19 2.02", "Al -3.83 -1.35 0.00"]}}, "run_times": ["r²SCAN relaxation of the host alone in the dipole's cell, with a search for lower electronic states, in our DFT code (576 atoms): 31 s on one H100.", "a search of a defect's sites and shapes, with the learned potential PET-OMat, 2 runs (576 atoms): 152 to 449 s each on 16 vCPUs (AMD EPYC 9755, Intel Xeon).", "r²SCAN relaxation of the defect in the dipole's cell, with a search for lower electronic states, in our DFT code, 27 runs (577 atoms): 52 to 208 s each on one H100.", "relaxations with a learned potential, and not DFT, 16 runs (577 atoms): 5 to 28 s each on one shared H100.", "r²SCAN relaxation of the host after the guest has left, in the dipole's cell, with a search for lower electronic states, in our DFT code, 5 runs (576 atoms): 30 to 44 s each on one H100.", "HSE06 single point of the defect in the dipole's cell, with a search for lower electronic states, in our DFT code, 5 runs (577 atoms): 99 to 270 s each on one H100.", "HSE06 single point of the host alone in the dipole's cell, with a search for lower electronic states, in our DFT code (576 atoms): 49 s on one H100.", "r²SCAN relaxation of carriers that the clean core traps, in the dipole's cell, with a search for lower electronic states, in our DFT code, 8 runs (576 atoms): 31 to 216 s each on one H100.", "HSE06 single point of carriers that the clean core traps, in the dipole's cell, with a search for lower electronic states, in our DFT code, 2 runs (576 atoms): 49 to 68 s each on one H100.", "dielectric-dependent r²SCAN hybrid single point of the defect in the dipole's cell, with a search for lower electronic states, in our DFT code (577 atoms): 117 s on one H100.", "dielectric-dependent r²SCAN hybrid single point of the host alone in the dipole's cell, with a search for lower electronic states, in our DFT code (576 atoms): 70 s on one H100.", "r²SCAN relaxation of the host alone in the perfect supercell, with a search for lower electronic states, in our DFT code (576 atoms): 24 s on one H100.", "r²SCAN relaxation of the defect in the perfect supercell, with a search for lower electronic states, in our DFT code, 11 runs (577 atoms): 42 to 114 s each on one H100.", "HSE06 single point of the defect in the perfect supercell, with a search for lower electronic states, in our DFT code, 4 runs (577 atoms): 68 to 582 s each on one H100.", "HSE06 single point of the host alone in the perfect supercell, with a search for lower electronic states, in our DFT code (576 atoms): 50 s on one H100.", "dielectric-dependent r²SCAN hybrid single point of the defect in the perfect supercell, with a search for lower electronic states, in our DFT code (577 atoms): 90 s on one H100.", "dielectric-dependent r²SCAN hybrid single point of the host alone in the perfect supercell, with a search for lower electronic states, in our DFT code (576 atoms): 72 s on one H100."]}